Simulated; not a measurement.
{"molecule": "CrOBr2", "what": "How dibromooxochromium ionises, takes up an electron and breaks into ions, in the gas", "formula": "Br2CrO", "about": "Each species is calculated as one molecule in vacuum, in its lowest form found. Molecules are chosen to fill series, and some have never been made.", "series": ["The ions of MOBr2, in the gas", "The ions of Cr(O)X2, in the gas", "The ions of CrOₙBr2, in the gas", "The ions of CrOBrₙ, in the gas", "Ions by the loss of O from MOBr2, in the gas", "Ions by the loss of O from Cr(O)X2, in the gas", "Ions by the loss of O from CrOBrₙ, in the gas", "Ions by the loss of Br from MOBr2, in the gas", "Ions by the loss of X from Cr(O)X2, in the gas", "Ions by the loss of Br from CrOₙBr2, in the gas", "Ions by the loss of Br from CrOBrₙ, in the gas"], "method": {"program": "PySCF 2.15.1, with density fitting. Our own code converges most of its orbitals, by direct minimisation, moves the atoms, and does some of its sums in a faster order.", "structures": "Relaxed in ωB97X-D3(BJ) and def2-TZVP (def2-SVP on C and H past 12 atoms), with core potentials beyond Kr, and with diffuse s and p functions for an anion. Differences of its forces gave the harmonic vibrations. Hirshfeld's charges and spins rest on spherical, spin-restricted Hartree–Fock atoms in their ground configurations, with fractional fillings.", "search": "A neutral's shapes, conformers and spins were searched with the learned potential OrbMol-v2, and then with DFT. Each ion was relaxed in its likely spins, first in def2-SVP, from the neutral's structure, from forms that the potential proposed and, with up to 8 atoms, from stretched and bent ones. It's the lowest form that any start reached, even if its bonds changed. Other isomers weren't searched for, and may lie lower.", "energies": "Differences of single points on those structures, with all electrons and scalar relativity (X2C), in x2c-TZVPPall with diffuse s, p and d functions (on H, x2c-TZVPall with a diffuse s). Each electronic state is the lowest found in ωB97X-D3(BJ), and the other methods start from it. Open shells are unrestricted, and so is a singlet where that was found to lower it. The main method is ωB97M-V, whose VV10 term is added after convergence, and B2GP-PLYP is a double hybrid. Each species has the spin that is lowest in ωB97M-V, unless all three other functionals put another lower. PBE0, and r²SCAN more so, tend to spread a hole or an extra electron too widely, which makes such ions too stable. An anion counts only if it holds its electron, in ωB97M-V and at its own structure, since the energy of one that doesn't depends on the basis.", "CCSD(T)": "On BHandHLYP's determinant of the same state, in x2c-QZVPPall with diffuse s to f functions (on H, x2c-TZVPPall with diffuse s and p). The empty orbitals are cut to the natural ones with fillings over about 10⁻⁴, and MP2 adds the rest. The valence is correlated, with the outer core of groups 1 to 12 and the filled d shell of groups 13 and 14. It isn't extrapolated to a complete basis.", "shared_terms": "Every method's value includes the same spin–orbit shift, from two-component X2C with Boettger's screening, in a split-valence basis, with 30% exact and 70% non-collinear Slater exchange, whose spin part is scaled where a transition metal's spin would otherwise change. In tests that scaling itself lowered a state by up to 0.14 eV (2% of an ionisation energy), and which states had it isn't recorded. The shift can also miss much of a degenerate level's lowering, which matters most in small radicals of heavy metals. Adiabatic values and thresholds are for 0 K, with the same unscaled zero-point energies. Vertical ones have none. An affinity is positive where the anion lies below the neutral.", "neutrals_whose_search_was_refined_in_PBE0-D3(BJ)_in_dft": ["CrBr2"]}, "checks_against_measurements": ["On 24 measured vertical ionisation energies of transition metals' compounds (d⁰ and d¹⁰ halides and oxides, metallocenes and two carbonyls), ωB97M-V is off by a mean of 0.22 eV (2.3%), which passes the limit of 5% that was set beforehand, as do its trends. It had no case like this one, so this counts as unchecked.", "On 23 measured adiabatic ionisation energies of transition metals' compounds (small oxides, carbonyls, Cp compounds and three monofluorides), ωB97M-V is off by a mean of 0.22 eV (2.9%), which passes the limit of 5% that was set beforehand, as do its trends. It had no case like this one, so this counts as unchecked.", "On 36 measured adiabatic electron affinities of transition metals' compounds (mostly oxides and carbonyls, with only two halides), ωB97M-V is off by a mean of 0.20 eV (9.8%), which passes the limit of 12% that was set beforehand, as do its trends. It had no case like this one, so this counts as unchecked.", "On 14 measured vertical detachment energies (two thirds of them of metal halides' closed-shell anions), ωB97M-V is off by a mean of 0.13 eV (2.7%), but that is too few to judge. It gave no value for 1 more. Its mean signed error is -2.0%, and its largest is 0.22 eV. Its differences between related molecules are 17% off, and 5 of the 5 that are clearly not zero have the right sign. The other methods' mean errors are PBE0-D3(BJ) 11.1% on 14, r²SCAN-D4 15.0% on 14, B2GP-PLYP-D3(BJ) 5.4% on 14, CCSD(T) 1.2% on 14.", "On 16 measured thresholds of dissociative ionisation (of halomethanes, three hydrides and three carbonyls), ωB97M-V is off by a mean of 0.25 eV (2.1%), which passes the limit of 3% that was set beforehand, as do its trends. It had no case like this one, so this counts as unchecked.", "Vertical affinities and the other thresholds have no check of their own."], "check_of_the_search": "120 of these molecules, of up to 25 atoms, were drawn at random and calculated again from other starts, with twice the search. Of 63 main-group ones, 59 kept their ionisation energies and adiabatic affinity within 0.05 eV (about 0.5% of an ionisation energy), and in 1 a value changed by over 0.2 eV or only one search found the ion. Of 57 with a transition metal, 54 kept their ionisation energies and adiabatic affinity within 0.05 eV (about 0.5% of an ionisation energy), and in none a value changed by over 0.2 eV or only one search found the ion.", "check_in_a_second_code": "Psi4 1.11 repeated ωB97M-V's single points for 56 small molecules drawn at random, from its own first guess and with no search for the electronic state. Of 99 adiabatic ionisation energies and affinities, 88 agree within 0.02 eV (about 0.2% of an ionisation energy, or 1% of an affinity), and 9 differ by over 0.1 eV. In 8 of those Psi4's total energies are the higher, as they would be if it stopped in a higher state. The median difference is 0.3 meV. ", "doubts": ["Some of these results are doubtful; see the notes after them."], "ionisation": {"vertical_ionisation_energy": {"eV": {"ωB97M-V": 10.41, "PBE0-D3(BJ)": 10.13, "r²SCAN-D4": 9.69, "B2GP-PLYP-D3(BJ)": 10.69, "CCSD(T)": 10.23}, "agreement": "They agree on its sign, and span 1.00 eV (10% of ωB97M-V's).", "of_which_eV": {"spin–orbit": -0.06}}, "adiabatic_ionisation_energy": {"eV": {"ωB97M-V": 10.35, "PBE0-D3(BJ)": 10.13, "r²SCAN-D4": 9.63, "B2GP-PLYP-D3(BJ)": 10.58, "CCSD(T)": 10.11}, "agreement": "They agree on its sign, and span 0.95 eV (9% of ωB97M-V's).", "of_which_eV": {"zero-point": 0.01, "spin–orbit": -0.03}}, "the_ion's_relaxation_from_the_neutral's_structure_in_ωB97M-V_eV": -0.09, "the_orbital_that_is_emptied_in_ωB97M-V": {"percent_on": {"Br 4p": 80, "Cr 3d": 19}, "rms_radius_Å": 2.1, "without_that_electron_it_is_a": "doublet"}}, "attachment": {"vertical_electron_affinity": {"eV": {"ωB97M-V": 2.75, "PBE0-D3(BJ)": 2.59, "r²SCAN-D4": 2.26, "B2GP-PLYP-D3(BJ)": 2.43, "CCSD(T)": 2.4}, "agreement": "They agree on its sign, and span 0.49 eV (18% of ωB97M-V's).", "of_which_eV": {"spin–orbit": -0.01}}, "adiabatic_electron_affinity": {"eV": {"ωB97M-V": 3.19, "PBE0-D3(BJ)": 3.01, "r²SCAN-D4": 2.69, "B2GP-PLYP-D3(BJ)": 2.88, "CCSD(T)": 2.89}, "agreement": "They agree on its sign, and span 0.50 eV (16% of ωB97M-V's).", "of_which_eV": {"zero-point": 0.02, "spin–orbit": -0.01}}, "anion's_vertical_detachment_energy": {"eV": {"ωB97M-V": 3.58, "PBE0-D3(BJ)": 3.36, "r²SCAN-D4": 2.97, "B2GP-PLYP-D3(BJ)": 4.1, "CCSD(T)": 3.33}, "agreement": "They agree on its sign, and span 1.13 eV (32% of ωB97M-V's).", "of_which_eV": {"spin–orbit": -0.01}}, "the_ion's_relaxation_from_the_neutral's_structure_in_ωB97M-V_eV": -0.42, "the_extra_electron's_orbital_in_the_relaxed_anion_in_ωB97M-V": {"percent_on": {"Cr 3d": 48, "O 2p": 41, "Br 4p": 5, "beyond the free atoms' filled and partly filled shells": 6}, "rms_radius_Å": 1.4, "without_that_electron_it_is_a": "triplet"}}, "breaking": {"a_threshold_is": "The least energy that an electron has to bring, for two parts at rest in their lowest forms. An ion can appear later than that, since no barrier or rate of breaking is calculated, and attachment happens only at the molecule's resonances, which aren't calculated either. A negative threshold means that the step gives out energy. To break a bond into neutrals or an ion pair, an electron usually has to excite the molecule first, which can take several eV more than the energy given. Only the breaks that are listed were calculated, and another, such as one within a ligand or the loss of H2 or HX, may need less.", "breaks": [{"parts": [{"species": "CrBr2", "name": "chromium dibromide", "spins": {"CrBr2": "quintet", "CrBr2⁺": "quartet", "CrBr2⁻": "sextet"}, "in_ωB97M-V_eV": {"adiabatic ionisation energy": 9.57, "adiabatic electron affinity": 2.75}}, {"species": "O", "name": "oxygen atom", "spins": {"O": "triplet", "O⁺": "quartet", "O⁻": "doublet"}, "in_ωB97M-V_eV": {"adiabatic ionisation energy": 13.79, "adiabatic electron affinity": 1.47}}], "thresholds": [{"bond dissociation energy at 0 K": "CrOBr2 → CrBr2 + O", "eV": {"ωB97M-V": 4.33, "PBE0-D3(BJ)": 4.41, "r²SCAN-D4": 5.21, "B2GP-PLYP-D3(BJ)": 4.87, "CCSD(T)": 4.99}, "agreement": "They agree on its sign, and span 0.88 eV (20% of ωB97M-V's).", "of_which_eV": {"zero-point": -0.1, "spin–orbit": -0.01}}, {"dissociative ionisation": "e⁻ + CrOBr2 → CrBr2⁺ + O + 2 e⁻", "eV": {"ωB97M-V": 13.9, "PBE0-D3(BJ)": 13.76, "r²SCAN-D4": 14.22, "B2GP-PLYP-D3(BJ)": 14.13, "CCSD(T)": 14.35}, "agreement": "They agree on its sign, and span 0.59 eV (4% of ωB97M-V's).", "of_which_eV": {"zero-point": -0.09, "spin–orbit": -0.03}, "dissociation_energy_of_CrOBr2⁺_into_these_in_ωB97M-V_eV": 3.56}, {"dissociative ionisation": "e⁻ + CrOBr2 → CrBr2 + O⁺ + 2 e⁻", "eV": {"ωB97M-V": 18.12, "PBE0-D3(BJ)": 18.24, "r²SCAN-D4": 18.9, "B2GP-PLYP-D3(BJ)": 18.52, "CCSD(T)": 18.49}, "agreement": "They agree on its sign, and span 0.78 eV (4% of ωB97M-V's).", "of_which_eV": {"zero-point": -0.1, "spin–orbit": -0.01}, "dissociation_energy_of_CrOBr2⁺_into_these_in_ωB97M-V_eV": 7.77}, {"dissociative attachment": "e⁻ + CrOBr2 → CrBr2⁻ + O", "eV": {"ωB97M-V": 1.58, "PBE0-D3(BJ)": 1.65, "r²SCAN-D4": 2.49, "B2GP-PLYP-D3(BJ)": 2.07, "CCSD(T)": 2.27}, "agreement": "They agree on its sign, and span 0.91 eV (58% of ωB97M-V's).", "of_which_eV": {"zero-point": -0.1, "spin–orbit": 0.01}, "dissociation_energy_of_CrOBr2⁻_into_these_in_ωB97M-V_eV": 4.77}, {"dissociative attachment": "e⁻ + CrOBr2 → CrBr2 + O⁻", "eV": {"ωB97M-V": 2.86, "PBE0-D3(BJ)": 3.05, "r²SCAN-D4": 3.72, "B2GP-PLYP-D3(BJ)": 3.5, "CCSD(T)": 3.59}, "agreement": "They agree on its sign, and span 0.86 eV (30% of ωB97M-V's).", "of_which_eV": {"zero-point": -0.1, "spin–orbit": -0.01}, "dissociation_energy_of_CrOBr2⁻_into_these_in_ωB97M-V_eV": 6.05}, {"ion pair": "e⁻ + CrOBr2 → CrBr2⁺ + O⁻ + e⁻", "eV": {"ωB97M-V": 12.43, "PBE0-D3(BJ)": 12.39, "r²SCAN-D4": 12.73, "B2GP-PLYP-D3(BJ)": 12.76, "CCSD(T)": 12.96}, "agreement": "They agree on its sign, and span 0.57 eV (5% of ωB97M-V's).", "of_which_eV": {"zero-point": -0.09, "spin–orbit": -0.03}}]}, {"parts": [{"species": "CrOBr", "name": "bromooxochromium", "spins": {"CrOBr": "quartet", "CrOBr⁺": "triplet", "CrOBr⁻": "quintet"}, "in_ωB97M-V_eV": {"adiabatic ionisation energy": 9.19, "adiabatic electron affinity": 2.04}}, {"species": "Br", "name": "bromine atom", "spins": {"Br": "doublet", "Br⁺": "triplet", "Br⁻": "singlet"}, "in_ωB97M-V_eV": {"adiabatic ionisation energy": 11.71, "adiabatic electron affinity": 3.23}}], "thresholds": [{"bond dissociation energy at 0 K": "CrOBr2 → CrOBr + Br", "eV": {"ωB97M-V": 2.84, "PBE0-D3(BJ)": 2.99, "r²SCAN-D4": 3.27, "B2GP-PLYP-D3(BJ)": 3.53, "CCSD(T)": 3.13}, "agreement": "They agree on its sign, and span 0.69 eV (24% of ωB97M-V's).", "of_which_eV": {"zero-point": -0.05, "spin–orbit": -0.15}}, {"dissociative ionisation": "e⁻ + CrOBr2 → CrOBr⁺ + Br + 2 e⁻", "eV": {"ωB97M-V": 12.03, "PBE0-D3(BJ)": 12.13, "r²SCAN-D4": 12.27, "B2GP-PLYP-D3(BJ)": 12.45, "CCSD(T)": 12.16}, "agreement": "They agree on its sign, and span 0.42 eV (3% of ωB97M-V's).", "of_which_eV": {"zero-point": -0.03, "spin–orbit": -0.15}, "dissociation_energy_of_CrOBr2⁺_into_these_in_ωB97M-V_eV": 1.68}, {"dissociative ionisation": "e⁻ + CrOBr2 → CrOBr + Br⁺ + 2 e⁻", "eV": {"ωB97M-V": 14.55, "PBE0-D3(BJ)": 14.74, "r²SCAN-D4": 15.08, "B2GP-PLYP-D3(BJ)": 15.2, "CCSD(T)": 14.8}, "agreement": "They agree on its sign, and span 0.65 eV (4% of ωB97M-V's).", "of_which_eV": {"zero-point": -0.05, "spin–orbit": -0.2}, "dissociation_energy_of_CrOBr2⁺_into_these_in_ωB97M-V_eV": 4.2}, {"dissociative attachment": "e⁻ + CrOBr2 → CrOBr⁻ + Br", "eV": {"ωB97M-V": 0.8, "PBE0-D3(BJ)": 0.98, "r²SCAN-D4": 1.35, "B2GP-PLYP-D3(BJ)": 1.25, "CCSD(T)": 1.23}, "agreement": "They agree on its sign, and span 0.55 eV (69% of ωB97M-V's).", "of_which_eV": {"zero-point": -0.06, "spin–orbit": -0.15}, "dissociation_energy_of_CrOBr2⁻_into_these_in_ωB97M-V_eV": 3.99}, {"dissociative attachment": "e⁻ + CrOBr2 → CrOBr + Br⁻", "eV": {"ωB97M-V": -0.39, "PBE0-D3(BJ)": -0.27, "r²SCAN-D4": -0.06, "B2GP-PLYP-D3(BJ)": 0.29, "CCSD(T)": -0.13}, "agreement": "They disagree on its sign, and span 0.68 eV (174% of ωB97M-V's).", "of_which_eV": {"zero-point": -0.05, "spin–orbit": 0.01}, "dissociation_energy_of_CrOBr2⁻_into_these_in_ωB97M-V_eV": 2.8}, {"ion pair": "e⁻ + CrOBr2 → CrOBr⁺ + Br⁻ + e⁻", "eV": {"ωB97M-V": 8.8, "PBE0-D3(BJ)": 8.87, "r²SCAN-D4": 8.95, "B2GP-PLYP-D3(BJ)": 9.21, "CCSD(T)": 8.9}, "agreement": "They agree on its sign, and span 0.41 eV (5% of ωB97M-V's).", "of_which_eV": {"zero-point": -0.03, "spin–orbit": 0.0}}]}], "notes": ["In ωB97M-V the lowest dissociative ionisation here is e⁻ + CrOBr2 → CrOBr⁺ + Br + 2 e⁻, at 12.03 eV. It's the lowest in the other methods too.", "In ωB97M-V the lowest dissociative attachment here is e⁻ + CrOBr2 → CrOBr + Br⁻, at -0.39 eV. It's the lowest in the other methods too."]}, "structures": [{"species": "CrOBr2", "spin": "triplet", "⟨S²⟩_in_ωB97M-V": 2.08, "spins_relaxed": ["singlet", "triplet"], "electronic_energies_of_other_low_spins_over_this_one_eV": {"singlet": {"ωB97M-V": 0.45, "PBE0-D3(BJ)": 0.42, "r²SCAN-D4": 0.28, "B2GP-PLYP-D3(BJ)": 0.01, "note": "This is a mixture of spins (⟨S²⟩ is 0.97 in ωB97M-V), so the pure singlet's gap may differ much. It's probably about twice as large."}}, "starts_relaxed": {"by the learned potential": 22, "by DFT": 10}, "in_ωB97X-D3(BJ)": {"parts": [{"part": "Cr", "count": 1, "Hirshfeld_charge_e": 0.62, "Hirshfeld_spin": 2.15}, {"part": "O", "count": 1, "distances_Å": {"Cr–O": 1.519}, "Hirshfeld_charge_e": -0.24, "Hirshfeld_spin": -0.24}, {"part": "Br", "count": 2, "distances_Å": {"Cr–Br": 2.281}, "Hirshfeld_charge_e": -0.19, "Hirshfeld_spin": 0.04}], "angles_degrees": {"Br–Cr–Br": [120], "Br–Cr–O": [120]}, "zero_point_energy_eV": 0.14, "harmonic_wavenumbers_cm⁻¹": "80 123 195 291 418 1149", "atoms_Å": "Cr 0.000 0.000 0.000; O -0.364 0.560 -1.364; Br -1.554 -0.041 1.669; Br 2.106 -0.787 0.382"}}, {"species": "CrOBr2⁺", "spin": "doublet", "⟨S²⟩_in_ωB97M-V": 0.98, "spins_relaxed": ["doublet", "quartet"], "electronic_energies_of_other_low_spins_over_this_one_eV": {"quartet": {"ωB97M-V": 0.17, "PBE0-D3(BJ)": 0.3, "r²SCAN-D4": 0.88, "B2GP-PLYP-D3(BJ)": 0.29}}, "starts_relaxed": {"by the learned potential": 40, "by DFT": 16}, "in_ωB97X-D3(BJ)": {"parts": [{"part": "Cr", "count": 1, "Hirshfeld_charge_e": 0.79, "Hirshfeld_spin": 1.56}, {"part": "O", "count": 1, "distances_Å": {"Cr–O": 1.499}, "Hirshfeld_charge_e": -0.11, "Hirshfeld_spin": -0.21}, {"part": "Br", "count": 2, "distances_Å": {"Cr–Br": 2.191}, "Hirshfeld_charge_e": 0.16, "Hirshfeld_spin": -0.18}], "angles_degrees": {"Br–Cr–Br": [115], "Br–Cr–O": [115]}, "zero_point_energy_eV": 0.146, "harmonic_wavenumbers_cm⁻¹": "54 122 231 301 453 1190", "atoms_Å": "Cr 0.000 0.000 0.000; O -0.278 0.855 -1.200; Br -1.351 0.312 1.697; Br 2.120 -0.215 0.509"}}, {"species": "CrOBr2⁻", "spin": "quartet", "⟨S²⟩_in_ωB97M-V": 3.82, "spins_relaxed": ["doublet", "quartet"], "starts_relaxed": {"by the learned potential": 40, "by DFT": 16}, "in_ωB97X-D3(BJ)": {"parts": [{"part": "Cr", "count": 1, "Hirshfeld_charge_e": 0.37, "Hirshfeld_spin": 2.98}, {"part": "O", "count": 1, "distances_Å": {"Cr–O": 1.601}, "Hirshfeld_charge_e": -0.51, "Hirshfeld_spin": -0.09}, {"part": "Br", "count": 2, "distances_Å": {"Cr–Br": 2.421}, "Hirshfeld_charge_e": -0.43, "Hirshfeld_spin": 0.06}], "angles_degrees": {"Br–Cr–Br": [121], "Br–Cr–O": [119, 120]}, "zero_point_energy_eV": 0.118, "harmonic_wavenumbers_cm⁻¹": "69 96 169 222 339 1002", "atoms_Å": "Cr 0.000 0.000 0.000; O -0.412 0.474 -1.472; Br -1.652 0.073 1.768; Br 2.250 -0.791 0.414"}}], "notes_on_the_results": {"doubts": ["ωB97M-V is 0.73 eV from CCSD(T) for e⁻ + CrOBr2 → CrBr2 + O⁻ (and over 0.35 eV for 6 more thresholds), so the main value is unsure.", "CCSD(T) is unsure, since its triples move it by 1.43 eV for e⁻ + CrOBr2 → CrBr2 + O⁺ + 2 e⁻ (and over 0.6 eV for 7 more thresholds).", "In the reference determinant of CCSD(T), CrOBr2 is a mixture of spins (⟨S²⟩ is 2.16, against 2.00 for a pure triplet), which makes CCSD(T) and B2GP-PLYP-D3(BJ) less sure.", "In ωB97M-V, CrOBr2⁺ is a mixture of spins (⟨S²⟩ is 0.98, against 0.75 for a pure doublet), and no energy is corrected for that.", "In the reference determinant of B2GP-PLYP-D3(BJ), CrBr2⁺ is a mixture of spins (⟨S²⟩ is 4.09, against 3.75 for a pure quartet), which makes B2GP-PLYP-D3(BJ) less sure.", "In the reference determinant of B2GP-PLYP-D3(BJ), CrOBr is a mixture of spins (⟨S²⟩ is 4.23, against 3.75 for a pure quartet), which makes B2GP-PLYP-D3(BJ) less sure.", "The methods disagree on the spin of CrOBr⁺: the singlet is lower in B2GP-PLYP-D3(BJ), by up to 0.43 eV. The relaxed CrOBr⁺ is taken as the triplet in every method.", "In the reference determinant of CCSD(T), CrOBr⁺ is a mixture of spins (⟨S²⟩ is 2.26, against 2.00 for a pure triplet), which makes CCSD(T) and B2GP-PLYP-D3(BJ) less sure.", "In ωB97M-V, CrOBr2⁺ at the neutral's structure is a mixture of spins (⟨S²⟩ is 1.39, against 0.75 for a pure doublet), and no energy is corrected for that.", "In ωB97M-V, CrOBr2 at the anion's structure is a mixture of spins (⟨S²⟩ is 2.20, against 2.00 for a pure triplet), and no energy is corrected for that."]}, "run_times": ["search over shapes, conformers and spins, with the learned potential OrbMol-v2, 2 runs (3 to 4 atoms): 13 to 14 s each on 4 vCPUs (AMD EPYC).", "ωB97X-D3(BJ) relaxations of a neutral species, with its vibrations, and its single points in four functionals and with spin–orbit coupling, and its ions at that structure, its Hartree–Fock orbitals and its dipole in small fields, in PySCF, 5 runs (1 to 4 atoms): 18 to 2,174 s each on 4 vCPUs (AMD EPYC).", "CCSD(T) in a quadruple-zeta basis, in PySCF, 6 runs (4 atoms): 291 to 1,138 s each on 16 vCPUs (AMD EPYC).", "search over the ions' shapes, conformers and spins, with the learned potential OrbMol-v2, 3 runs (3 to 4 atoms): 31 to 36 s each on 4 vCPUs (AMD EPYC).", "ωB97X-D3(BJ) relaxations of a cation, with its vibrations, and its single points in four functionals and with spin–orbit coupling, in PySCF, 5 runs (1 to 4 atoms): 7 to 2,007 s each on 4 vCPUs (AMD EPYC).", "ωB97X-D3(BJ) relaxations of an anion, with its vibrations, and its single points in four functionals and with spin–orbit coupling, in PySCF, 5 runs (1 to 4 atoms): 10 to 2,079 s each on 4 vCPUs (AMD EPYC, Intel Xeon).", "CCSD(T) in a quadruple-zeta basis, in PySCF, 12 runs (3 atoms): 134 to 324 s each on 8 vCPUs (AMD EPYC, Intel Xeon).", "CCSD(T) in a quadruple-zeta basis, in PySCF, 6 runs (1 atoms): 5 to 16 s each on 4 vCPUs (AMD EPYC)."]}